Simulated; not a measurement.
{"formula": "RbTlCl2F2", "space_group": "Cmcm", "property": "spin–orbit splittings at the band edges", "method": {"name": "r²SCAN with spin–orbit coupling", "program": "dft", "known_error": "In our tests on 11 semiconductors with no atom heavier than tellurium, r²SCAN's split-off energies were typically 5% under the measured ones (in Carrier and Wei, arXiv:cond-mat/0403409), while its gaps are usually too narrow, and its spin splittings have had only one test against measurement (Sakano et al., arXiv:1205.3005)."}, "notes": ["The bands, and so the gap, were made self-consistent with spin–orbit coupling, with no atom moved.", "The crystal has an inversion, which with time reversal keeps every level twofold, so no band's spins are split.", "Coordinates of k are in the reciprocal axes of the conventional cell.", "The remaining notes are on the crystal's structure and ground state.", "The gap of a halide in r²SCAN+rVV10 is typically 25 to 35% too narrow, by our tests."], "structure": {"cell": {"a": 4.508, "b": 15.18, "c": 8.838}, "sites": [["Rb", "4c", 0, 0.3448, 0.25], ["Tl", "4a", 0, 0, 0], ["Cl", "8f", 0, 0.1587, 0.035], ["F", "4b", 0, 0.5, 0], ["F", "4c", 0, 0.9651, 0.25]], "relaxed_in": "r²SCAN+rVV10", "starting_structure": "a calculated one, made by putting other elements into a structure from the Materials Project or the Crystallography Open Database and relaxing it with the learned potential PET-OMat"}, "values": {"r²SCAN_gap_without_the_coupling_eV": 2.64, "r²SCAN_gap_with_the_coupling_eV": 2.64, "valence_top_at": "zone-boundary point k = (0.5, 0.5, 0)", "conduction_bottom_at": "Γ", "valence_spin_splitting_meV": 0, "valence_spin_splitting_coefficient_α_eV_Å": 0, "conduction_spin_splitting_meV": 0, "conduction_spin_splitting_coefficient_α_eV_Å": 0}, "ground_state": {"method": "r²SCAN+rVV10", "program": "dft", "energy_above_hull_meV_per_atom": 9, "magnetic_order": "none"}, "notes_on_the_results": {"notes": ["Without the coupling, neither edge is a threefold level that lies clear of the other bands, so no split-off energy is given."]}, "run_times": {"this_property": ["r²SCAN single point, 2 runs (12 atoms): 11 s (45 k-points) and 21 s (144 k-points) on 4 vCPUs (Intel Xeon).", "r²SCAN single point with band energies (12 atoms, 45 k-points, bands at 62 k-points): 7 s on 16 vCPUs (Intel Xeon).", "r²SCAN single point with band energies (12 atoms, 45 k-points, bands at 19 k-points): 16 s on 4 vCPUs (Intel Xeon).", "r²SCAN+SOC single point with band energies (12 atoms, 45 k-points, with a search for the band edges over many further k-points): 14 s on 16 vCPUs (Intel Xeon).", "Together these used 8.8 vCPU-minutes."]}}